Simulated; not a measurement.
{"fragment": "CCHO", "formula": "C2HO", "face": "Mo(321)", "about": "Part of a network of reactions for the thermal atomic layer deposition of Mo on itself. The slab was cut from the crystal at rev-vdW-DF2's lattice (a = 3.149 Å), and is 8.2 Å thick, with its lowest 45% of atoms held. It has narrow (110) terraces, between close-packed steps. In rev-vdW-DF2's tests of this slab with Cl, CO and an adatom, a finer k-mesh than the energies' moved an energy of adsorption by up to 0.02 eV (0.9%), a wider cell (where the site was the same) by 0.010 eV (0.5%), and more held layers by 0.007 eV (0.4%), where the percentages are of those energies' mean size.", "method": "Plane-wave PAW DFT. rev-vdW-DF2 made the structures and vibrations, from starts that learned potentials proposed, and r²SCAN+rVV10, optB88-vdW and RPBE are single points on those structures. optB88-vdW is close kin to rev-vdW-DF2, so their agreement shows little, and RPBE has no dispersion, so it binds large fragments too weakly. A star marks what is adsorbed. Each fragment is alone in its cell on a clean face, where a film that grows is crowded and rough. Energies are electronic, with no zero-point energy unless they say so. The slab is Mo66, with its lowest 30 atoms held, in a cell of 1.11 nm² by 25 Å, with a dipole correction. Its k-mesh is 2×2 shifted for structures and 3×3 for energies, which are extrapolated from a Gaussian smearing of 0.2 eV. Each energy had a search for lower electronic states. rev-vdW-DF2's also tested for a magnet, and the other methods have spin only where it found one. Free molecules and solids were relaxed in rev-vdW-DF2 too, in cells and meshes of their own, and each method has one cutoff for them and the slab. Atoms count as bonded within 1.22 times the sum of their covalent radii plus 0.1 Å, and hollows of different stacking aren't told apart. Wavenumbers are with the slab held still, so by the reduced mass the stretch of a bond to one of its atoms is too low, by up to about half where that atom is much the lighter.", "search": "The learned potential PET-MAD relaxed 112 starts, which were made by docking it at random sites. It then tried 64 changes to the lowest. Another learned potential relaxed 144 more starts. DFT relaxed 3 of the proposed structures.", "known_errors": ["Against 9 binding energies of H, O and small molecules on Ru, Rh and Ir, derived from measurements, the mean absolute error was 0.33 eV (29% of the mean size) in rev-vdW-DF2, 0.49 (43%) in r²SCAN+rVV10, 0.33 (29%) in optB88-vdW and 0.29 (25%) in RPBE. In rev-vdW-DF2, all of them were too strong. RPBE's error is mostly that of NH₃ and two alkanes, which it binds too weakly or not at all. In rev-vdW-DF2, 7 differences between them of over 0.2 eV (0.61 on average) were 25% off, and 100% had the right sign. So rev-vdW-DF2 missed our pass mark (0.2 eV and 25%, with differences under 50% off and 85% right in sign). Trends between faces are barely tested. No measured case had a halogen, a precursor or a large ligand, or was on Mo or a compound.", "A random 75 early fragments were searched again, about three times as hard and from another seed. In rev-vdW-DF2 that found a state over 0.1 eV lower (3% of a mean formation energy) in 6 of them, by at most 0.8 eV. The larger ones among them had had about 50 to 65 starts on PET-MAD, where later ones have 112."], "first_starts_that_became_something_else_on_PET-MAD": {"CHC* + O*": 3, "CHCO*": 1}, "formation_energy_eV": {"reaction": "2 CH4(g) + H2O(g) → CCHO* + 4.5 H2(g)", "rev-vdW-DF2": 0.77, "r²SCAN+rVV10": 0.9, "optB88-vdW": 0.8, "RPBE": 1.87, "range": "1.10 eV, 101% of their mean size (0.13 eV without RPBE)", "signs": "agree"}, "in_rev-vdW-DF2": {"bonded": "C to 4 Mo; C to 3 Mo; O to 2 Mo", "bonds_to_the_slab_Å": {"C1–Mo(s)": [2.1, 2.19, 2.19, 2.52], "C2–Mo(s)": [2.44, 2.52, 2.68], "O4–Mo(s)": [2.09, 2.16]}, "own_bonds_Å": {"C1–C2": 1.43, "C2–H3": 1.1, "C2–O4": 1.42}, "bader_charge_e": -1.62, "bader_charges_e": {"C1": -0.87, "C2": 0.25, "H3": 0.06, "O4": -1.06}, "work_function_eV": {"clean": 4.45, "with_it": 4.51}, "d_band_centre_of_the_bonded_atoms_when_clean_eV": -0.19, "largest_move_of_a_slab_atom_Å": 0.14, "wavenumbers_cm-1": "231 246 286 328 432 485 630 752 929 1179 1269 2991", "poses_and_their_eV_above_it_on_the_structures_mesh": [["C to 4 Mo; C to 1 Mo; O to 2 Mo", 0.0], ["C to 4 Mo; C to 3 Mo; O to 2 Mo", 0.0]], "structure_Å": "C1 0.00 0.00 0.18; C2 -1.12 0.35 1.00; H3 -1.13 1.25 1.63; O4 -1.95 -0.68 1.50; Mo(s) -1.39 0.60 -1.41; Mo(s) 0.67 -1.35 -1.41; Mo(s) 1.56 1.12 -0.67; Mo(s) -1.32 -2.14 0.04; Mo(s) -3.42 -0.15 0.11"}, "run_times": ["a search for a fragment's poses with the learned potential PET-MAD (70 atoms): 482 s on 16 vCPUs (Intel Xeon).", "relaxations with a learned potential, and not DFT (70 atoms): 17 s on one shared H100.", "rev-vdW-DF2 relaxation of a slab, 4 runs (66 to 70 atoms): 29 to 164 s each on 16 vCPUs (AMD EPYC, Intel Xeon).", "rev-vdW-DF2 single point on a slab, with a search for lower electronic states, 4 runs (66 to 70 atoms): 16 to 1,284 s each on 16 vCPUs (AMD EPYC, Intel Xeon).", "r²SCAN+rVV10 single point on a slab, with a search for lower electronic states, 2 runs (66 to 70 atoms): 117 to 498 s each on 16 vCPUs (AMD EPYC, Intel Xeon).", "optB88-vdW single point on a slab, with a search for lower electronic states, 2 runs (66 to 70 atoms): 36 to 90 s each on 16 vCPUs (AMD EPYC).", "RPBE single point on a slab, with a search for lower electronic states, 2 runs (66 to 70 atoms): 34 to 48 s each on 16 vCPUs (AMD EPYC).", "rev-vdW-DF2 force constants of an adsorbate by finite differences in the DFT code (70 atoms): 414 s on 16 vCPUs (AMD EPYC)."]}